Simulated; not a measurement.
{"formula": "Cu(IO3)2·2H2O", "space_group": "P2_1/c", "property": "effective masses", "method": {"name": "r²SCAN+rVV10 without spin–orbit coupling or phonons, as the bare bands' conductivity masses, averaged over each edge's carriers at 300 K", "program": "The DFT code and BoltzTraP2 26.3.1", "known_error": "We have no test on magnets or on bands as narrow as its electrons' and holes', whose masses depend strongly on the functional, and whose real carriers often hop as small polarons."}, "notes": ["The layers lie in the bc plane.", "A carrier's mass is the harmonic mean over directions.", "The distance to the next band is the least at one k-point, among the states within 0.1 eV of the edge.", "Spin–orbit coupling on its heavy atoms can change the masses markedly.", "The moments are held in their order, which a real crystal may have lost at 300 K. Another order, even of nearly the same energy, can halve or double a heavy mass.", "Values are capped at 50 mₑ. A heavier mass is only rough, and the interpolation's noise can make it far too light.", "Coordinates of k are in the reciprocal axes of the conventional cell.", "The remaining notes are on the crystal's structure and ground state.", "Without a U, the gap in r²SCAN+rVV10 of a compound with moments on an open d shell can be several times too narrow.", "r²SCAN+rVV10 can choose the wrong magnetic order, or give one to a crystal that really has none."], "caution": "Some of these results are doubtful; see the notes after them.", "structure": {"cell": {"a": 6.658, "b": 4.66, "c": 11.198, "beta": 103.77}, "sites": [["Cu", "2a", 0, 0, 0], ["H", "4e", 0.1818, 0.0803, 0.428], ["H", "4e", 0.3432, 0.2344, 0.54], ["I", "4e", 0.2612, 0.6243, 0.2666], ["O", "4e", 0.0704, 0.6945, 0.8348], ["O", "4e", 0.2113, 0.7131, 0.6148], ["O", "4e", 0.2245, 0.2317, 0.9676], ["O", "4e", 0.4781, 0.6511, 0.8408]], "relaxed_in": "r²SCAN+rVV10", "starting_structure": "a measured one from the Crystallography Open Database"}, "values": {"electron_mass_mₑ": 24, "electron_masses_by_direction_mₑ": {"at 7° from a": 12, "along b": 40, "at 7° from the normal to the ab plane": "over 50"}, "electron_mass_within_layers_mₑ": 47, "electron_density_of_states_mass_mₑ": 13, "effective_density_of_conduction_states_at_300_K_per_cm3": 1.1e+21, "conduction_bottom_at": "zone-boundary point k = (0.5, 0.5, −0.5)", "distance_to_the_next_conduction_band_of_its_spin_eV": 1.63, "hole_mass_mₑ": "over 50", "hole_masses_by_direction_mₑ": {"along b": "over 50", "at 5° from c": "over 50", "at 5° from the normal to the bc plane": "over 50"}, "hole_mass_within_layers_mₑ": "over 50", "hole_density_of_states_mass_mₑ": 21, "effective_density_of_valence_states_at_300_K_per_cm3": 2.4e+21, "valence_top_at": "zone-boundary point k = (0.5, 0.5, −0.5)", "distance_to_the_next_valence_band_of_its_spin_eV": 0.32}, "ground_state": {"method": "r²SCAN+rVV10", "program": "dft", "energy_above_hull_meV_per_atom": 0, "magnetic_order": "antiferromagnetic", "kind_of_order_is_decided_in_this_method": false}, "notes_on_the_results": {"notes": ["Electrons, whose edge lies at the zone-boundary point k = (0.5, 0.5, −0.5): 12.0 mₑ at 7° from a, 40.2 along b and 59 at 7° from the normal to the ab plane, with a harmonic mean of 24.0. Within the layers the mass runs from 40.2 mₑ along b to 56 along c, with a harmonic mean of 46.8, or 44.6 with the heavier counted as 50. Their density-of-states mass, with all bands and valleys, is 12.6 mₑ. At the edge's own wavevector, the next band of its spin lies 2.12 eV higher. Among the states within 0.1 eV of the edge, that vertical distance falls to about 1.63 eV.", "Holes, whose edge lies at the zone-boundary point k = (0.5, 0.5, −0.5): 78 mₑ along b, 110 at 5° from c and 300 at 5° from the normal to the bc plane, with a harmonic mean of 120. Within the layers the mass runs from 78 mₑ along b to 110 along c, with a harmonic mean of 90. Their density-of-states mass, with all bands and valleys, is 20.9 mₑ. At the edge's own wavevector, the next band of its spin lies 0.37 eV lower. Among the states within 0.1 eV of the edge, that vertical distance falls to about 0.32 eV.", "HSE06 puts the valence top near k = (0.5, 0.2, −0.5), so the holes' masses may differ from these.", "The gap of these bands, 1.59 eV, is well under HSE06's, 4.04, but HSE06 can overstate the gaps of such compounds, so either may be the nearer.", "The remaining notes are on the crystal's structure and ground state.", "The magnetic order is undecided, since the lowest states are too close to rank with confidence.", "The gap depends on the order: in r²SCAN+rVV10 and on the same k-points, another state, with a net moment of 1.0 μB per formula unit, has a gap that is 0.09 eV narrower."]}, "run_times": {"this_property": ["r²SCAN+rVV10 single point with band energies, 4 runs (30 atoms, 120 k-points, spin-polarised): from 41 s (bands at 76 k-points) to 76 s (bands at 320 k-points) on 16 vCPUs (AMD EPYC), summing to 3.9 min.", "BoltzTraP2, band interpolation and Boltzmann transport (30 atoms, 6 bands, 180 irreducible k-points): 5 s on 4 vCPUs (AMD EPYC).", "Together these used 62 vCPU-minutes."]}}